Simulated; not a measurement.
{"formula": "BaCu2O4", "space_group": "I4_1/a", "property": "elastic stiffness", "method": {"name": "r²SCAN, from the stresses under strains of about 1% with the atoms relaxed, at 0 K", "program": "dft", "known_error": "In our tests of r²SCAN on semiconductors and insulators without moments, the bulk modulus was typically 6% from the measured one (167 crystals), and the shear modulus 4%, mostly too high (57)."}, "notes": ["The constants are the independent ones, in Voigt's notation, with x along a and y in the plane of a and b.", "The first three moduli are a polycrystal's, as Hill's means of Reuss's and Voigt's bounds, and they give the sound speeds and the Debye temperature. The hydrostatic bulk modulus is a single crystal's, in the limit of zero pressure. The minimum conductivity is Cahill's estimate of what vibrations alone would carry in the same solid fully disordered, at high temperature, and isn't the crystal's.", "An elastically stable crystal can still have unstable vibrations.", "The remaining notes are on the crystal's structure and ground state.", "In our tests on oxides and fluorides of Cu or Ag that is beyond divalent, the gap in r²SCAN was typically 45 to 65% narrower than HSE06's, which may itself be too wide."], "caution": "Some of these results are doubtful; see the notes after them.", "structure": {"origin_choice": 2, "cell": {"a": 6.27, "c": 9.456}, "sites": [["Ba", "4a", 0, 0.25, 0.125], ["Cu", "8d", 0, 0, 0.5], ["O", "16f", 0.1462, 0.0058, 0.6682]], "relaxed_in": "r²SCAN", "starting_structure": "a calculated one, made by putting other elements into a structure from the Materials Project or the Crystallography Open Database and relaxing it with the learned potential PET-OMat"}, "values": {"bulk_modulus_GPa": 115, "shear_modulus_GPa": 31.7, "young_modulus_GPa": 87.2, "poisson_ratio": 0.37, "elastically_stable": true, "elastic_constants_GPa": {"C11": 146, "C12": 80.0, "C13": 89.4, "C33": 271, "C44": 29.5, "C66": 24.9, "C16": -16.4}, "density_g_per_cm3": 5.87, "hydrostatic_bulk_modulus_GPa": 110, "bulk_modulus_bounds_GPa": [110, 120], "shear_modulus_bounds_GPa": [26.4, 37.0], "universal_anisotropy_index": 2.1, "bulk_over_shear_modulus": 3.63, "young_moduli_along_x_y_z_GPa": [69.8, 69.8, 200], "linear_compressibilities_along_x_y_z_per_TPa": [4.02, 4.02, 1.04], "longitudinal_sound_speed_km_per_s": 5.18, "transverse_sound_speed_km_per_s": 2.33, "mean_sound_speed_km_per_s": 2.62, "debye_temperature_K": 330, "minimum_lattice_thermal_conductivity_W_per_m_K": 0.98}, "ground_state": {"method": "r²SCAN", "program": "dft", "energy_above_hull_meV_per_atom": 42, "magnetic_order": "none"}, "notes_on_the_results": {"notes": ["The crystal is so anisotropic that its polycrystal's shear modulus, and what follows from that, is only a rough guide.", "The remaining notes are on the crystal's structure and ground state.", "The crystal lies 42 meV per atom above another structure of this formula, one from our own calculations in space group Cmmm."]}, "run_times": {"this_property": ["r²SCAN relaxation in a fixed cell for the elastic constants, 5 runs (14 atoms, 5×5×5 k-mesh): from 8 s (1 step) to 17 s (4 steps) on 16 vCPUs (AMD EPYC), summing to 68 s."]}}